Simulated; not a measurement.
{"formula": "V(PO4)F", "space_group": "P-1", "property": "surface energy and band edges", "of": {"face": "(0 1 1)", "termination": "O, with F at 0.71 Å and PO at 1.47 Å beneath it as cut"}, "method": {"name": "r²SCAN+U (U = 1 eV on V) on a slab, with HSE06 for the band edges that are marked so", "program": "dft", "known_error": "Magnets with a gap are untested, and on ten faces of other crystals ionisation energies were on average 0.8 eV too low in r²SCAN and 0.4 eV off in HSE06, and up to 1.7 and 1.1 too low. No slab in those tests had a U."}, "notes": ["The slab was started in the crystal's magnetic order, and no other was tried at the face.", "The band edges are the crystal's own, and leave out the face's states in the gap.", "The moments are sizes, for each element's outermost atoms, however deep those lie. Each is within a sphere whose radius is about 0.4 of its atom's shortest bond, so a change in that bond at the face changes the value by that alone.", "The cut isn't flat, but goes round some atoms.", "The cut breaks 4.0 V–F (1.94 Å) and 4.0 V–O (1.84 Å) bonds per nm², for the two new faces together.", "The slab is bare and stoichiometric. A learned potential (PET-OMat) chose its cut and starting positions, from which r²SCAN+U relaxed it, with its middle held. A reconstruction may have been missed.", "The remaining notes are on the crystal's structure and ground state.", "r²SCAN+U can choose the wrong magnetic order, or give one to a crystal that really has none.", "A U can give moments to a compound with one d electron that really has none, as it does the metal SrVO₃, and VO₂, whose ions really pair."], "caution": "Some of these results are doubtful; see the notes after them.", "structure": {"cell": {"a": 5.107, "b": 5.133, "c": 7.234, "alpha": 108.01, "beta": 109.4, "gamma": 94.69}, "sites": [["V", "1a", 0, 0, 0], ["V", "1h", 0.5, 0.5, 0.5], ["P", "2i", 0.1221, 0.4253, 0.7613], ["O", "2i", 0.1614, 0.2696, 0.9123], ["O", "2i", 0.1745, 0.6616, 0.4092], ["O", "2i", 0.1874, 0.7447, 0.8867], ["O", "2i", 0.3436, 0.3708, 0.6592], ["F", "2i", 0.32, 0.1509, 0.2658]], "relaxed_in": "r²SCAN+U (U = 1 eV on V)", "starting_structure": "a calculated one from the Alexandria database", "slab": {"atoms": 84, "thickness_A": 19.8, "surface_cell": {"a": 5.11, "b": 10.08, "gamma": 78.7}}}, "values": {"surface_energy_J_per_m2": 0.63, "ionisation_energy_eV": 7.6, "electron_affinity_eV": 6.34, "ionisation_energy_hse06_eV": 8.81, "electron_affinity_hse06_eV": 5.97, "gap_at_face_eV": 1.11, "filled_surface_states_above_valence_top_eV": 0.15, "tensile_surface_stress_averaged_over_directions_N_per_m": 1.6, "outer_atoms_move_out_from_slab_middle_A": {"O": -0.73}, "moment_within_spheres_of_topmost_atoms_μB": {"V": 0.8}, "their_moment_within_spheres_in_the_crystal_μB": {"V": 0.82}}, "ground_state": {"method": "r²SCAN+U", "program": "dft", "energy_above_hull_meV_per_atom": 6, "magnetic_order": "ferromagnetic"}, "notes_on_the_results": {"notes": ["Relaxing moves O atoms by up to 1.6 Å, so the values are of a face that has rearranged, and may no longer end as it was cut.", "In HSE06 the crystal and the slab may have their open shells in different states, so its band edges are less sure.", "In the slab's middle, the orbitals that have a U started from the crystal's own filling. Near its faces they went on from a thinner slab's, which had started from that too. The free atoms were slightly shaken. Some or all of the outer V ions ended in another filling than the crystal's. The outer ions' other fillings weren't searched, and one may lie lower.", "The remaining notes are on the crystal's structure and ground state.", "The crystal lies 6 meV per atom above another structure of this formula, one from the Materials Project in space group C2/c."]}, "run_times": {"this_property": ["The learned potential PET-OMat, first guess at the structure, which DFT may not use (14 atoms): 8 s on 4 vCPUs (AMD EPYC).", "The learned potential PET-OMat, screening and relaxations of candidate slabs, 3 runs (at most 96 atoms): from 3.0 min (1 face) to 10 min (16 faces) on 16 vCPUs (Intel Xeon), summing to 17 min.", "r²SCAN+U relaxation in a fixed cell, 7 runs (spin-polarised): from 30 s (14 atoms, 64 k-points, 7 steps) to 7.6 min (42 atoms, 12 k-points, cell with vacuum, 11 steps) on 16 vCPUs (Intel Xeon), summing to 19 min.", "r²SCAN+U single point (14 atoms, 64 k-points, spin-polarised): 35 s on 4 vCPUs (Intel Xeon).", "r²SCAN+U single point, 8 runs (spin-polarised): from 10 s (14 atoms, 72 k-points) to 1.7 min (42 atoms, 24 k-points, cell with vacuum) on 16 vCPUs (Intel Xeon), summing to 6.2 min.", "r²SCAN+U single point with band energies (84 atoms, 8 k-points, bands at 22 k-points, spin-polarised, cell with vacuum): 2.3 min on 16 vCPUs (Intel Xeon).", "r²SCAN+U single point with band energies (14 atoms, 48 k-points, bands at 1 k-point, spin-polarised): 37 s on 4 vCPUs (Intel Xeon).", "HSE06 single point with band energies (14 atoms, 48 k-points, bands at 4 k-points, spin-polarised): 65 s on 16 vCPUs (Intel Xeon).", "HSE06 single point (56 atoms, 6 k-points, spin-polarised, cell with vacuum): 2.9 h on 16 vCPUs (Intel Xeon).", "Together these used 59 vCPU-hours.", "These runs were for 3 cuts of its faces together."]}}